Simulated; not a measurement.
{"formula": "TaAuZn2", "space_group": "P4/mmm", "property": "optical response and colour of a metal", "method": {"name": "r²SCAN", "program": "dft", "known_error": "In our tests on 21 metals, its reflectance near 633 nm missed the measured one by 4 percentage points in the median, but by 19 to 28 in copper, TiN and AuAl₂, and in an earlier test by 38 in VN."}, "notes": ["The spectrum is that of independent particles, without local fields or spin–orbit coupling. The free electrons' damping isn't calculated, but taken as 0.1 eV. The transitions between bands are smeared by 0.1 eV, and their lifetimes, which would smooth peaks and dips, are left out.", "A reflectance is a flat surface's at normal incidence, and the colour is that of its mirror reflection in daylight. They and ε are means over polarisations. The film is free-standing and has that mean ε, and the sunlight is AM1.5G. The sphere is far smaller than the wavelength, and a value for a range is a mean over photon energy.", "r²SCAN puts the filled d bands of Au too high, so any transitions from them begin too low, in a true metal by some tenths of an eV.", "The lowest plasmon is taken as the first energy at which ε₁ rises through zero with an ε₂ under 2, or under 5 if that zero is sharp. The strongest peak of energy loss can lie far higher. Over 8 eV ε₁ often grazes zero, so the plasmon can be many eV wide, and another zero could have counted. Its energy hasn't been tested against measurement."], "values": {"unscreened_plasma_energy_of_free_electrons_eV": 5.47, "least_unscreened_plasma_energy_over_polarisations_eV": 4.59, "polarisation_of_plasmon_and_onset": "across c", "lowest_plasmon_eV": 15.99, "interband_onset_eV": null, "reflectance_percent": {"450 nm": 48, "550 nm": 52, "633 nm": 61, "650 nm": 62}, "permittivity_at_633_nm": {"ε1": -6.8, "ε2": 19}, "interband_ε2": {"0.5 eV": 49, "0.75 eV": 39, "1 eV": 33, "1.25 eV": 33, "1.5 eV": 23, "2 eV": 17, "3 eV": 13, "5 eV": 9.1}, "plasmonic_quality_−ε1/ε2_at_633_nm": 0.36, "colour_CIELAB": {"L*": 78, "a*": 4, "b*": 5, "C*": 6}, "sunlight_absorbed_by_an_opaque_piece_percent": 38, "daylight_through_a_10_nm_film_percent": 27, "width_of_hyperbolic_range_eV": 0.0, "absorption_of_a_small_sphere_in_water_um2_per_um3": {"400 to 700 nm": 17, "700 to 1350 nm": 5.0}, "mean_interband_ε2_from_800_to_2500_nm": 34}, "structure": {"cell": {"a": 2.875, "c": 7.595}, "sites": [["Ta", "1a", 0, 0, 0], ["Au", "1b", 0, 0, 0.5], ["Zn", "2h", 0.5, 0.5, 0.2567]], "relaxed_in": "r²SCAN", "starting_structure": "a calculated one from the Alexandria database"}, "ground_state": {"method": "r²SCAN", "program": "dft", "energy_above_hull_meV_per_atom": 74, "magnetic_order": "none"}, "notes_on_the_results": {"notes": ["The free electrons' plasma energy is 5.47 eV (5.9 across c and 4.6 along c). The plasmon is given for light polarised across c, where the crystal conducts best. That polarisation's ε₁ first rises through zero at 3.05 eV, but with an ε₂ of 13 that is too damped to count as a plasmon. The lowest zero that is sharp, or has little loss, is the plasmon at 15.99 eV.", "Up to 8 eV, the mean ε₂ of the transitions between bands has a local peak of 15 at 3.9 eV. For light polarised across c, the ε₂ of the transitions between bands is already over 1 at 0.3 eV, the lowest energy that is looked at, so no onset is given. A clear window, in which it stays under 1 just above the plasmon, is looked for only where the plasmon lies under 5 eV.", "At 633 nm, depending on the polarisation, it reflects 60% across c and 63% along c, a contrast of 3 points.", "The absorption of a small sphere of it in water has no strong, clear peak between 0.5 and 5 eV, but rises to 58 μm² per μm³ by 5 eV. The sphere's plasmon needs ε₁ near −3.5 and a small ε₂.", "From 3.06 eV to 3.35 eV, ε₁ is negative for one polarisation and positive for another, and that is the widest of several such stretches. But to count as hyperbolic it has to be larger in size than ε₂ in both, and no such range is 0.05 eV wide. Within that stretch it comes nearest at 3.29 eV, where ε is 0.56 + 12i across c and −0.49 + 12i along c."]}, "run_times": {"this_property": ["r²SCAN single point with independent-particle optics (4 atoms, 968 k-points, 484-point k-mesh for the optics, 54 bands, k·p interpolation between the k-points): 35 s on 4 vCPUs (AMD EPYC)."]}}